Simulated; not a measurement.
{"formula": "YInTeS", "space_group": "R3m", "property": "orbital make-up of the electronic states", "method": {"name": "r²SCAN+rVV10, with Löwdin's projections of the states", "program": "our DFT code", "known_error": "In our tests on 61 crystals, our DFT code and VASP agreed within 0.05 eV on a centre and 1 point on a share nine times in ten, but another choice of orbitals often changes a share by 10 to 60% of itself, and typically moves a centre by 0.1 eV, or by 0.3 for an early metal's d and 0.7 for a metal's p."}, "notes": ["Our DFT code projects the states on free atoms' orbitals, made orthogonal by Löwdin's method, and our own script averages over energy, so counts and shares are approximate.", "A shell's centre is the mean energy of the middle 80% of its filled states, over all its element's atoms, and its marks are the means around their 10% and 90% points. Its count includes its share of the bonds, so a formally empty shell has one too.", "Energies are from the valence-band top, and states are counted down to −17 eV. A shell may have gaps between its marks, so its centre is a mean and needn't be a level. Weight in a distant band can pull a mark far out, and the centre too.", "The shares of the highest filled and the lowest empty state are means over any states that are degenerate with them. Those within 0.3 eV can differ, since a flatter band nearby can outweigh that state.", "The rest of the states lies in shells that aren't named, such as most elements' outer s, or in no orbital, as between the atoms. Most metals' empty p shells aren't projected on, so their neighbours' counts and shares take in part of that weight.", "The d shell of Y is wide enough to take in part of the neighbours' states, so its weight in the filled states can be too high.", "These states are calculated without spin–orbit coupling, which would split In 5p and Te 5p.", "The remaining notes are on the crystal's structure and ground state.", "Without spin–orbit coupling, a narrow gap in r²SCAN+rVV10 of a compound of Sb, Te, Hg or Tl can be too wide as well as too narrow."], "structure": {"cell": {"a": 4.193, "c": 23.434}, "sites": [["Y", "3a", 0, 0, 0], ["In", "3a", 0, 0, 0.1602], ["Te", "3a", 0, 0, 0.5811], ["S", "3a", 0, 0, 0.3842]], "relaxed_in": "r²SCAN+rVV10", "starting_structure": "a calculated one from the Alexandria database"}, "values": {"filled_shells": {"Y 4d": {"electrons_per_atom": 1.8, "centre_eV": null, "lower_mark_eV": null, "upper_mark_eV": -1.6}, "In 5s": {"electrons_per_atom": 1.8, "centre_eV": -3.98, "lower_mark_eV": -6.1, "upper_mark_eV": -1.2}, "In 5p": {"electrons_per_atom": 1.1, "centre_eV": null, "lower_mark_eV": null, "upper_mark_eV": -1.7}, "Te 5s": {"electrons_per_atom": 1.7, "centre_eV": -11.47, "lower_mark_eV": -11.9, "upper_mark_eV": -9.7}, "Te 5p": {"electrons_per_atom": 4.5, "centre_eV": -2.97, "lower_mark_eV": -5.4, "upper_mark_eV": -1.4}, "S 3p": {"electrons_per_atom": 4.7, "centre_eV": -3.45, "lower_mark_eV": -4.5, "upper_mark_eV": -2.0}}, "shares_within_0.3_eV_of_the_valence_band_top_percent": {"Te 5p": 33, "In 5s": 28, "S 3p": 27, "In 5p": 5, "Y 4d": 2, "Te 5s": 1, "the rest": 3}, "shares_within_0.3_eV_of_the_conduction_band_bottom_percent": {"In 5p": 41, "Y 4d": 39, "Te 5p": 4, "Te 5s": 3, "S 3p": 3, "In 5s": 2, "the rest": 8}, "shares_of_the_highest_filled_state_percent": {"Te 5p": 35, "In 5s": 29, "S 3p": 28, "In 5p": 5, "Te 5s": 1, "the rest": 2}, "shares_of_the_lowest_empty_state_percent": {"Y 4d": 50, "In 5p": 37, "Te 5s": 3, "In 5s": 2, "Te 5p": 2, "S 3p": 1, "the rest": 5}}, "ground_state": {"method": "r²SCAN+rVV10", "program": "our DFT code", "energy_above_hull_meV_per_atom": 113, "magnetic_order": "none"}, "notes_on_the_results": {"notes": ["Part of Y 4d lies far down, among the s bands, which pull its lower mark down to −11.1 eV, and can pull its centre too, which comes out at −3.98 eV, so neither is given as a value.", "Part of In 5p lies far down, among the s bands, which pull its lower mark down to −11.8 eV, and can pull its centre too, which comes out at −4.64 eV, so neither is given as a value."]}, "run_times": {"this_property": ["Our DFT code, r²SCAN+rVV10 single point with density of states (4 atoms, 7×7×7 k-mesh, 16×16×16 k-mesh for the density of states): 19 s on 16 vCPUs (AMD EPYC)."]}}